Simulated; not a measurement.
{"material": "amorphous SiO₂/largely crystalline HfO₂ with an oxide layer of 50% Be and 50% Ge", "family": "dipole layers between amorphous silica and largely crystalline hafnia", "design": {"dopant": "Be", "codopant": "Ge", "share": 50}, "added_cations_1e14_per_cm2": {"Be": 3.63, "Ge": 3.63}, "method": "Learned potentials made this structure. NEP89 quenched the two films, and PET-MAD relaxed them, and then, with every mass set to 25 u, melted the middle of the stack at 5000 K, held it at 3200 K for 4.5 ps, cooled it to 1400 K in 9 ps and then to 100 K, and relaxed it. r²SCAN at 500 eV (PAW, Γ point, dipole correction) then relaxed it for up to 12 steps, towards 0.12 eV/Å. Atoms tagged 0 stayed where the potentials put them, and those tagged 2 moved as one body. The undoped stacks' and crystalline oxides' values were calculated beforehand in the DFT code, with the same PAW files. A threshold shift is the vacuum step of a blank, which is the same stack with a layer of HfO₂, less this stack's.", "check_against_measurements": "This method missed its check: for six elements, differences between mean shifts were 0.32 V off, where 0.25 was allowed and predicting no change gives 0.44. That supports a large change's direction, and not its size. The other quantities are unchecked. No measured shift was compared for Be. No measured shift was compared for Ge.", "limits": "There is no silicon channel, gate metal or fixed charge, and the layer was put at the interface by hand. The potentials have no explicit long-range electrostatics. PET-MAD's energies favour large dipoles more than r²SCAN's do, so it probably exaggerates differences between layers. The slab's free faces can set its gap. The melt's height is fixed by an assumed volume for each oxide, which the added thickness mostly repeats.", "note": "This is one small glass. Its step scatters from glass to glass by 0.6 to 1.2 V, depending on the layer, so only the mean of many is a prediction. A state's shares are as the DFT code divides it among the atoms, and another division would give other shares.", "zero_of_the_shifts": "The blank only adds HfO₂ to HfO₂, which should shift nothing, yet its vacuum step lies 0.26 ± 0.05 V from that of the stack with no layer, for an unknown cause. So the zero of these shifts is unsure by about that much, and those from the blank were mostly more negative than the measured ones.", "threshold_shift_of_all_cells_V": {"mean": 0.158, "standard_error": 0.072, "cells": 126, "mean_from_the_stack_with_no_layer": 0.423}, "r2SCAN": {"vacuum_step_hafnia_less_silica_eV": -1.176, "slab_gap_eV": 4.217, "highest_filled_state_shares": {"O": 0.93, "Si": 0.0, "Hf": 0.05, "Ge": 0.0, "Be": 0.01}, "lowest_empty_state_shares": {"O": 0.44, "Si": 0.0, "Hf": 0.49, "Ge": 0.06, "Be": 0.0}, "threshold_shift_V": -0.417, "largest_force_left_eV_per_angstrom": 0.116, "dopants": {"Be": {"effective_coordination_number": 3.31, "oxygen_bond_angstrom": 1.601, "share_of_its_oxygens_on_Si": 0.27, "share_of_its_oxygens_on_Hf": 0.82}, "Ge": {"effective_coordination_number": 4.14, "oxygen_bond_angstrom": 1.767, "share_of_its_oxygens_on_Si": 0.12, "share_of_its_oxygens_on_Hf": 0.81}}, "Si_O_Si_bridges": 44, "oxygens_on_one_Si": 8, "O_O_bonds": 0}, "structure_from_the_learned_potentials": {"cell_angstrom": [10.5, 10.5, 28.0], "elements": "O O O Si O Si O Si O O O Si Si O Si O Si O O Si O O O Si Si O O O Si Si O Si O Si O Si O Si O Si O O Si O Si O O O O Si O O O O O O O O O O Si O Si O Si O O O O O Si O O O O O Hf O Hf Hf Hf Hf O O O O Hf O O Hf O O Hf O O Hf O O Hf O O O Hf O O O O Hf O Hf Hf O O O Hf O Hf O Hf O Hf O O Hf O O O O O O O O O O Hf Hf O Hf O Hf O O Hf O O O Ge O O Be Be Be O Ge O Be O Ge Ge O O O O O", "tags": "00010110010111000001011011011100011010101001101101001010110000110101000111112111221121212222221222112111212122122211121211122221211211212212211211111111111111111111", "positions_angstrom": [[5.747, 2.725, 7.455], [1.735, 3.892, 5.486], [0.318, 4.396, 7.632], [6.212, 3.095, 8.953], [6.294, 5.914, 7.315], [4.076, 3.016, 11.133], [1.251, 3.65, 9.904], [0.259, 4.372, 6.005], [9.318, 0.576, 5.224], [6.711, 5.515, 12.245], [5.131, 6.697, 5.219], [9.732, 8.724, 11.042], [0.591, 4.907, 9.136], [0.599, 2.072, 12.145], [8.843, 1.992, 5.884], [10.344, 5.91, 5.602], [7.461, 5.685, 8.417], [9.013, 8.357, 5.864], [1.593, 8.544, 7.588], [6.772, 9.278, 10.779], [6.5, 4.325, 5.264], [5.738, 9.072, 9.521], [10.353, 9.563, 12.295], [5.953, 2.95, 5.866], [1.601, 7.906, 9.066], [6.538, 8.024, 11.756], [3.918, 0.04, 8.451], [9.813, 5.266, 10.094], [10.042, 5.824, 11.623], [4.287, 8.971, 8.799], [9.634, 3.344, 5.395], [9.035, 6.769, 6.066], [1.346, 0.962, 8.257], [1.157, 2.186, 10.614], [5.382, 2.395, 11.986], [6.416, 5.857, 5.685], [0.367, 8.521, 9.9], [2.049, 9.017, 6.106], [6.787, 1.849, 9.797], [10.226, 0.905, 8.287], [7.003, 6.427, 9.766], [4.352, 7.884, 7.558], [3.193, 3.701, 6.214], [1.514, 6.272, 9.044], [6.167, 6.566, 11.156], [0.735, 9.336, 5.248], [3.038, 8.371, 9.695], [4.741, 3.475, 14.804], [9.304, 1.963, 7.453], [6.757, 1.641, 11.421], [8.743, 6.346, 7.639], [9.842, 10.011, 7.561], [9.235, 5.024, 12.791], [4.4, 3.028, 5.301], [8.374, 9.353, 10.394], [3.531, 5.275, 6.695], [4.869, 3.593, 9.789], [3.4, 4.117, 12.146], [7.236, 1.981, 5.549], [2.794, 10.474, 6.213], [9.833, 9.723, 5.961], [7.792, 6.409, 5.111], [7.787, 5.435, 13.438], [8.134, 2.082, 12.086], [3.943, 6.858, 6.321], [10.324, 1.356, 9.898], [7.516, 4.09, 8.734], [1.122, 5.862, 11.891], [2.828, 7.73, 5.508], [3.059, 2.506, 7.336], [2.815, 0.906, 7.566], [6.428, 0.077, 11.643], [8.045, 2.671, 17.044], [2.944, 2.129, 16.94], [0.365, 5.311, 18.601], [3.443, 6.532, 17.371], [0.437, 5.555, 22.459], [6.507, 0.414, 17.25], [9.415, 4.289, 17.693], [0.368, 1.528, 18.675], [2.188, 8.22, 21.354], [7.436, 5.556, 22.459], [6.837, 1.725, 14.725], [9.296, 9.342, 15.341], [7.437, 6.808, 20.875], [0.362, 2.785, 17.148], [9.186, 8.219, 21.357], [5.712, 2.479, 19.144], [7.434, 4.084, 21.071], [5.683, 2.968, 21.361], [0.435, 9.334, 21.071], [9.184, 4.408, 22.886], [7.437, 0.304, 22.465], [7.434, 1.557, 20.883], [7.914, 8.028, 16.981], [0.436, 0.303, 22.465], [5.691, 9.656, 22.886], [2.186, 4.406, 22.889], [2.677, 0.252, 16.011], [9.397, 7.928, 19.16], [7.439, 9.337, 21.068], [1.998, 8.016, 19.264], [7.45, 7.142, 18.725], [2.961, 8.726, 16.3], [5.681, 1.6, 22.837], [0.521, 7.536, 17.196], [2.184, 6.848, 22.827], [9.849, 9.224, 17.24], [5.686, 6.851, 22.829], [3.935, 5.556, 22.457], [8.618, 2.855, 15.141], [3.932, 4.082, 21.069], [9.184, 9.655, 22.889], [9.188, 1.598, 22.837], [2.129, 6.732, 15.854], [7.786, 5.35, 18.255], [2.958, 6.556, 12.167], [2.183, 1.596, 22.84], [3.061, 3.992, 14.218], [5.683, 4.41, 22.883], [3.868, 1.737, 18.668], [5.646, 8.0, 19.059], [2.004, 4.666, 15.877], [2.184, 2.965, 21.364], [0.436, 6.807, 20.874], [3.936, 6.808, 20.874], [2.188, 9.654, 22.884], [4.43, 0.435, 15.206], [9.188, 6.849, 22.831], [7.84, 6.772, 14.36], [2.112, 2.448, 19.324], [0.436, 1.556, 20.882], [9.122, 0.217, 18.508], [6.533, 9.284, 14.811], [9.184, 2.968, 21.363], [3.736, 8.244, 18.194], [3.933, 1.557, 20.882], [5.689, 8.22, 21.355], [0.906, 0.029, 17.336], [3.938, 0.303, 22.464], [3.94, 9.336, 21.07], [9.226, 2.767, 19.244], [7.485, 1.549, 18.581], [0.436, 4.083, 21.072], [4.582, 6.428, 11.032], [9.405, 4.546, 15.761], [6.103, 0.337, 15.537], [0.909, 7.693, 14.513], [3.682, 10.372, 18.142], [0.908, 1.538, 13.85], [6.045, 3.04, 14.285], [1.713, 3.099, 16.299], [9.833, 1.727, 14.105], [7.893, 8.288, 15.204], [2.489, 8.436, 12.44], [9.557, 1.868, 12.555], [7.267, 4.089, 14.209], [1.143, 9.007, 13.414], [0.547, 6.97, 18.945], [9.348, 7.282, 11.659], [1.862, 2.418, 14.726], [2.832, 1.954, 10.752], [1.515, 0.018, 14.254], [3.209, 6.107, 14.087]]}, "structure_after_r2SCAN": {"cell_angstrom": [10.5, 10.5, 28.0], "elements": "O O O Si O Si O Si O O O Si Si O Si O Si O O Si O O O Si Si O O O Si Si O Si O Si O Si O Si O Si O O Si O Si O O O O Si O O O O O O O O O O Si O Si O Si O O O O O Si O O O O O Hf O Hf Hf Hf Hf O O O O Hf O O Hf O O Hf O O Hf O O Hf O O O Hf O O O O Hf O Hf Hf O O O Hf O Hf O Hf O Hf O O Hf O O O O O O O O O O Hf Hf O Hf O Hf O O Hf O O O Ge O O Be Be Be O Ge O Be O Ge Ge O O O O O", "tags": "00010110010111000001011011011100011010101001101101001010110000110101000111112111221121212222221222112111212122122211121211122221211211212212211211111111111111111111", "positions_angstrom": [[5.747, 2.725, 7.455], [1.735, 3.892, 5.486], [0.318, 4.396, 7.632], [6.23, 3.078, 8.949], [6.294, 5.914, 7.315], [4.064, 2.932, 11.086], [1.257, 3.591, 9.877], [0.259, 4.372, 6.005], [9.318, 0.576, 5.224], [6.521, 5.367, 12.12], [5.131, 6.697, 5.219], [9.648, 8.596, 10.981], [0.589, 4.867, 9.142], [0.606, 1.959, 12.105], [8.843, 1.992, 5.884], [10.344, 5.91, 5.602], [7.461, 5.685, 8.417], [9.013, 8.357, 5.864], [1.593, 8.544, 7.588], [6.709, 9.186, 10.773], [6.5, 4.325, 5.264], [5.694, 9.037, 9.511], [10.224, 9.457, 12.232], [5.953, 2.95, 5.866], [1.575, 7.892, 9.065], [6.432, 7.938, 11.749], [3.918, 0.04, 8.451], [9.76, 5.175, 10.032], [9.928, 5.658, 11.595], [4.25, 8.965, 8.793], [9.634, 3.344, 5.395], [9.035, 6.769, 6.066], [1.346, 0.962, 8.257], [1.164, 2.124, 10.581], [5.369, 2.33, 11.992], [6.416, 5.857, 5.685], [0.285, 8.465, 9.835], [2.049, 9.017, 6.106], [6.786, 1.814, 9.783], [10.226, 0.905, 8.287], [6.962, 6.424, 9.749], [4.352, 7.884, 7.558], [3.193, 3.701, 6.214], [1.516, 6.244, 9.112], [6.043, 6.504, 11.094], [0.735, 9.336, 5.248], [2.993, 8.401, 9.682], [4.534, 3.189, 14.642], [9.304, 1.963, 7.453], [6.745, 1.561, 11.396], [8.743, 6.346, 7.639], [9.842, 10.011, 7.561], [9.031, 4.828, 12.657], [4.4, 3.028, 5.301], [8.291, 9.224, 10.345], [3.531, 5.275, 6.695], [4.875, 3.538, 9.781], [3.339, 4.023, 12.054], [7.236, 1.981, 5.549], [2.794, 10.474, 6.213], [9.833, 9.723, 5.961], [7.792, 6.409, 5.111], [7.576, 5.175, 13.319], [8.12, 1.997, 12.074], [3.943, 6.858, 6.321], [10.297, 1.32, 9.888], [7.516, 4.09, 8.734], [0.988, 5.575, 11.931], [2.828, 7.73, 5.508], [3.059, 2.506, 7.336], [2.815, 0.906, 7.566], [6.401, 0.006, 11.621], [7.944, 2.218, 16.79], [2.831, 1.815, 16.822], [0.131, 4.913, 18.419], [3.388, 6.237, 17.168], [0.255, 5.098, 22.301], [6.256, 0.123, 17.037], [9.226, 3.875, 17.454], [0.186, 1.16, 18.526], [2.006, 7.763, 21.196], [7.254, 5.099, 22.301], [6.573, 1.408, 14.466], [9.066, 9.053, 15.235], [7.255, 6.352, 20.717], [0.264, 2.451, 17.043], [9.004, 7.762, 21.199], [5.564, 2.104, 19.005], [7.252, 3.628, 20.913], [5.501, 2.512, 21.203], [0.253, 8.878, 20.913], [9.002, 3.951, 22.728], [7.255, -0.153, 22.307], [7.252, 1.101, 20.725], [7.703, 7.696, 16.864], [0.254, -0.154, 22.307], [5.508, 9.2, 22.728], [2.004, 3.949, 22.73], [2.508, -0.054, 15.921], [9.205, 7.505, 19.008], [7.257, 8.88, 20.91], [1.819, 7.578, 19.107], [7.262, 6.712, 18.567], [2.781, 8.426, 16.201], [5.499, 1.144, 22.679], [0.342, 7.162, 17.051], [2.002, 6.392, 22.668], [9.661, 8.854, 17.111], [5.504, 6.394, 22.67], [3.753, 5.099, 22.299], [8.364, 2.491, 14.857], [3.75, 3.626, 20.91], [9.002, 9.198, 22.731], [9.005, 1.142, 22.679], [1.984, 6.484, 15.732], [7.601, 4.946, 18.031], [2.833, 6.326, 12.076], [2.001, 1.139, 22.681], [2.866, 3.777, 14.119], [5.501, 3.953, 22.725], [3.722, 1.373, 18.537], [5.478, 7.594, 18.938], [1.857, 4.408, 15.797], [2.002, 2.509, 21.206], [0.254, 6.351, 20.715], [3.754, 6.352, 20.715], [2.006, 9.197, 22.726], [4.196, 0.1, 14.981], [9.006, 6.392, 22.673], [7.647, 6.467, 14.291], [1.935, 2.027, 19.18], [0.254, 1.099, 20.724], [8.907, -0.178, 18.35], [6.306, 8.96, 14.658], [9.002, 2.511, 21.204], [3.58, 7.894, 18.09], [3.751, 1.1, 20.723], [5.507, 7.763, 21.196], [0.722, -0.339, 17.216], [3.756, -0.154, 22.306], [3.758, 8.879, 20.912], [9.022, 2.374, 19.06], [7.314, 1.17, 18.379], [0.254, 3.626, 20.913], [4.463, 6.385, 10.92], [9.208, 4.132, 15.523], [5.862, 0.036, 15.325], [0.724, 7.478, 14.418], [3.53, 10.021, 18.014], [0.813, 1.282, 13.79], [5.783, 2.742, 13.965], [1.594, 2.811, 16.207], [9.742, 1.411, 13.977], [7.666, 7.996, 15.101], [2.26, 8.182, 12.289], [9.565, 1.664, 12.444], [7.02, 3.804, 13.999], [0.977, 8.781, 13.321], [0.344, 6.56, 18.787], [9.319, 7.152, 11.622], [1.727, 2.176, 14.646], [2.84, 1.862, 10.693], [1.396, -0.229, 14.157], [3.063, 5.906, 13.995]]}, "run_times": ["melt and quench of 2 cells with the learned potential PET-MAD, 64 runs (164 atoms): 3,076 to 6,267 s each on 4 vCPUs (AMD EPYC).", "r²SCAN relaxation, 128 runs (164 atoms): 103 to 547 s each on 16 vCPUs (AMD EPYC, Intel Xeon).", "HSE06 single point, 4 runs (164 atoms): 415 to 1,285 s each on 16 vCPUs (AMD EPYC, Intel Xeon)."]}